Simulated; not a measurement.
{"formula": "MgPTe3", "space_group": "R-3", "property": "Bader charges", "method": {"name": "r²SCAN+rVV10, with Bader's analysis of the density", "program": "our DFT code", "known_error": "In our tests on over 100 crystals, our DFT code's and VASP's mean charges of an element differed by 0.01 e in the median, and by about 0.3 e at most, in perchlorates, where our DFT code's match a calculation with all the electrons."}, "notes": ["A Bader charge is not an oxidation state: in a salt it's usually smaller, and in an alloy it also counts how the atoms share the space.", "Our own script averages the atoms' charges, and gives any maximum of the density on a bond between two like atoms of a non-metal or metalloid to those atoms.", "The values leave out spin–orbit coupling.", "The remaining notes are on the crystal's structure and ground state.", "The gap in r²SCAN+rVV10 is typically 20 to 30% too narrow, by our tests."], "structure": {"cell": {"a": 6.971, "c": 21.363}, "sites": [["Mg", "6c", 0, 0, 0.1707], ["P", "6c", 0, 0, 0.4473], ["Te", "18f", 0.0044, 0.3248, 0.0805]], "relaxed_in": "r²SCAN+rVV10", "starting_structure": "a calculated one from the Alexandria database"}, "values": {"mean_charges_e": {"Mg": 1.63, "P": -0.17, "Te": -0.49}, "mean_basin_volumes_Å3": {"Mg": 6.7, "P": 18.9, "Te": 41.4}}, "ground_state": {"method": "r²SCAN+rVV10", "program": "our DFT code", "energy_above_hull_meV_per_atom": 47, "magnetic_order": "none"}, "run_times": {"this_property": ["Our DFT code, r²SCAN+rVV10 single point with Bader charges (10 atoms, 162 k-points): 29 s on 4 vCPUs (AMD EPYC)."]}}